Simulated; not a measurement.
{"formula": "HfPd8In2", "space_group": "C2/m", "property": "plasma frequency and Fermi velocity", "method": {"name": "r²SCAN", "program": "The DFT code and BoltzTraP2 26.3.1", "known_error": "In our tests on 28 metals, its plasma frequencies missed the measured ones by 13% in the median and were mostly too high, most of all in the magnets Fe and FeSn, at 1.7 and 2.6 times the measured."}, "notes": ["BoltzTraP2 interpolated the bands from 2573 irreducible k-points. The sums over the Fermi surface are at 300 K, without spin–orbit coupling. The plasma frequency is Drude's, unscreened. All electrons are taken to have one mean free path λ, which isn't calculated. Correlations that make electrons heavier are left out."], "structure": {"cell": {"a": 14.269, "b": 4.089, "c": 6.391, "beta": 107.42}, "sites": [["Hf", "2a", 0, 0, 0], ["Pd", "4i", 0.0938, 0, 0.45], ["Pd", "4i", 0.1777, 0, 0.9151], ["Pd", "4i", 0.3624, 0, 0.8188], ["Pd", "4i", 0.4608, 0, 0.2734], ["In", "4i", 0.2815, 0, 0.3464]], "relaxed_in": "r²SCAN", "starting_structure": "a calculated one from the Alexandria database"}, "values": {"plasma_frequency_eV": 3.74, "rms_fermi_velocity_1e5_m_per_s": 4.4, "resistivity_times_mean_free_path_1e-16_ohm_m2": 17.0, "lowest_plasma_frequency_eV": 3.53, "highest_plasma_frequency_eV": 3.91, "resistivity_times_mean_free_path_along_best_axis_1e-16_ohm_m2": 15.2, "resistivity_times_mean_free_path_along_worst_axis_1e-16_ohm_m2": 18.7}, "ground_state": {"method": "r²SCAN", "program": "dft", "energy_above_hull_meV_per_atom": 87, "magnetic_order": "none"}, "notes_on_the_results": {"notes": ["The plasma frequency is 3.91 eV along b, 3.77 at 24° from the normal to the ab plane and 3.53 at 4° from [10−1], with a root mean square of 3.74. On their own k-mesh, these sums have 0.45 states per eV and atom at the Fermi level.", "The resistivity times λ is 15.2 × 10⁻¹⁶ Ω m² along b, 17.3 normal to the ab plane and 18.7 along a, with a harmonic mean of 17.0."]}, "run_times": {"this_property": ["r²SCAN single point with band energies, 9 runs (11 atoms, 240 k-points): from 16 s (bands at 121 k-points) to 59 s (bands at 858 k-points) on 16 vCPUs (Intel Xeon), summing to 5.5 min.", "BoltzTraP2, band interpolation and Boltzmann transport, 4 runs (11 atoms, 5 bands): from 3 s (121 irreducible k-points) to 29 s (2,573 irreducible k-points) on 4 vCPUs (AMD EPYC), summing to 47 s.", "Together these used 91 vCPU-minutes."]}}